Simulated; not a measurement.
{"material": "amorphous Ni₇₂Pt₂₈", "nominal_atomic_percent": {"Ni": 72.0, "Pt": 28.0}, "how_its_cells_were_made": "The learned potential PET-MAD-S 1.6 cooled 6 melts of about 100 atoms (starting temperature 1500 to 1600 K) at 12 to 36 K/ps, with its pressure corrected to DFT's, to 45% of their starting temperature, and then to 300 K in a few ps. VASP, in r²SCAN at one k-point, with collinear spin from a ferromagnetic start, then relaxed each glass's atoms and volume at 0 K. So fast a quench leaves more disorder than a real glass has, and the composition may really crystallise or unmix.", "cell": "Number 1 of 3. One cell's values scatter about the glass's.", "atoms_in_the_cell": {"Ni": 72, "Pt": 28}, "structure": {"method": "A learned potential's quench, relaxed in r²SCAN by VASP.", "cubic_cell_side_angstrom": 10.715, "positions_angstrom": {"Ni": [[8.96, 3.4, 8.65], [9.73, 0.46, 5.79], [5.19, 1.76, 3.92], [3.05, 10.71, 8.09], [8.16, 6.6, 6.11], [1.3, 4.33, 5.73], [2.09, 6.82, 5.36], [1.51, 6.05, 7.56], [7.82, 7.04, 1.64], [9.0, 0.96, 1.27], [10.33, 2.7, 10.48], [6.5, 0.01, 5.52], [4.87, 6.79, 9.76], [3.92, 7.03, 7.52], [5.44, 6.46, 1.31], [5.84, 5.91, 6.11], [6.83, 0.37, 0.23], [2.77, 7.72, 9.49], [5.47, 0.64, 7.72], [4.14, 8.39, 0.65], [10.64, 1.66, 7.94], [7.25, 9.97, 8.68], [6.57, 8.33, 5.1], [10.22, 7.39, 7.43], [4.79, 9.36, 9.22], [3.15, 5.76, 0.84], [2.45, 9.21, 4.88], [8.55, 9.86, 4.35], [5.68, 5.05, 8.27], [8.26, 8.98, 6.58], [0.23, 9.89, 1.39], [8.5, 7.54, 3.87], [6.36, 2.68, 8.74], [7.09, 2.83, 2.76], [7.42, 2.11, 4.94], [8.71, 7.81, 9.22], [1.77, 7.82, 1.14], [3.39, 3.07, 4.83], [5.19, 2.15, 1.48], [0.19, 3.88, 3.62], [10.05, 5.04, 7.12], [1.25, 0.13, 6.44], [2.52, 9.72, 2.34], [1.99, 1.64, 9.38], [0.09, 8.07, 3.13], [5.31, 2.64, 6.47], [8.21, 5.69, 8.36], [3.92, 3.01, 8.5], [8.98, 9.73, 10.53], [2.86, 1.36, 1.07], [0.73, 4.32, 1.16], [7.01, 6.02, 10.26], [0.18, 0.45, 10.18], [8.69, 1.13, 9.54], [3.21, 5.24, 9.1], [1.19, 2.0, 4.75], [9.28, 3.4, 1.94], [4.35, 7.38, 5.19], [2.92, 1.07, 3.39], [2.12, 2.4, 7.0], [10.57, 8.78, 5.54], [3.72, 5.31, 4.13], [7.3, 4.86, 1.68], [5.76, 4.0, 4.62], [4.75, 10.5, 1.5], [9.75, 5.79, 2.45], [9.32, 1.62, 3.62], [8.64, 9.28, 2.09], [5.04, 4.32, 2.4], [0.52, 8.6, 9.54], [6.28, 8.61, 2.52], [2.68, 3.5, 10.66]], "Pt": [[7.0, 0.37, 2.84], [2.43, 10.03, 10.46], [1.0, 6.09, 10.08], [5.14, 4.19, 10.58], [7.88, 1.27, 7.24], [4.7, 9.87, 3.93], [8.33, 4.56, 4.16], [9.29, 5.08, 10.64], [0.51, 10.46, 3.82], [6.64, 8.56, 10.71], [10.0, 7.61, 0.73], [2.7, 3.48, 2.5], [6.51, 7.59, 7.92], [3.69, 7.53, 2.87], [7.44, 4.01, 6.7], [10.41, 6.25, 4.95], [1.83, 8.54, 7.29], [7.51, 2.83, 0.2], [1.55, 5.96, 2.95], [9.92, 9.99, 8.05], [4.58, 1.1, 9.98], [3.65, 4.7, 6.65], [0.96, 3.83, 8.67], [3.63, 0.81, 5.8], [4.69, 9.26, 6.69], [0.58, 1.77, 1.99], [6.25, 6.28, 3.65], [9.84, 2.93, 5.83]]}}, "density": {"method": "The volume that VASP's r²SCAN gave after the learned potential's quench.", "known_error": "Against 31 measured amorphous metals it was 3% high on average, and its root-mean-square error in a change was 9%.", "g_per_cm3": 13.1}}